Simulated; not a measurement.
{"formula": "Ag3VO4", "space_group": "C2/c", "property": "effective masses", "method": {"name": "r²SCAN without spin–orbit coupling or phonons, as the bare bands' conductivity masses, averaged over each edge's carriers at 300 K", "program": "The DFT code and BoltzTraP2 26.3.1"}, "notes": ["A carrier's mass is the harmonic mean over directions.", "The distance to the next band is the least at one k-point, among the states within 0.1 eV of the edge.", "Coordinates of k are in the reciprocal axes of the conventional cell.", "The remaining notes are on the crystal's structure and ground state.", "r²SCAN puts Cu's and Ag's filled d levels too high, so such a compound's gap is typically 0.8 to 1.5 eV too narrow, and can close."], "caution": "Some of these results are doubtful; see the notes after them.", "values": {"electron_mass_mₑ": 1.6, "electron_masses_by_direction_mₑ": {"at 26° from the normal to the ab plane": 0.95, "at 26° from a": 1.9, "along b": 3.8}, "electron_density_of_states_mass_mₑ": 2.6, "effective_density_of_conduction_states_at_300_K_per_cm3": 1.1e+20, "conduction_bottom_at": "near k = (0, 0.13, 0)", "distance_to_the_next_conduction_band_eV": 0.71, "hole_mass_mₑ": 1.4, "hole_masses_by_direction_mₑ": {"at 28° from the normal to the ab plane": 0.74, "along b": 2.5, "at 28° from a": 3.0}, "hole_density_of_states_mass_mₑ": 2.6, "effective_density_of_valence_states_at_300_K_per_cm3": 1e+20, "valence_top_at": "near k = (0, 0.59, 0)", "distance_to_the_next_valence_band_eV": 0.37}, "structure": {"cell": {"a": 10.086, "b": 4.984, "c": 10.205, "beta": 115.68}, "sites": [["Ag", "4a", 0, 0, 0], ["Ag", "8f", 0.2377, 0.4527, 0.0944], ["V", "4e", 0, 0.5347, 0.25], ["O", "8f", 0.0928, 0.3318, 0.3981], ["O", "8f", 0.1209, 0.2665, 0.7132]], "relaxed_in": "r²SCAN", "starting_structure": "a measured one from the Crystallography Open Database"}, "ground_state": {"method": "r²SCAN", "program": "dft", "energy_above_hull_meV_per_atom": 0, "magnetic_order": "none"}, "notes_on_the_results": {"notes": ["HSE06 puts the conduction bottom at Γ, so the electrons' masses may differ from these.", "The gap of these bands, 1.16 eV, is well under HSE06's with spin–orbit coupling, 2.04, so their edges may be other states than the real ones, or have other shapes."], "on_the_method": {"known_error": "These bands' gap is far from HSE06's, which our tests don't cover, and a light band's mass can then be off by a factor of two or more."}}, "run_times": {"this_property": ["r²SCAN single point with band energies, 5 runs (16 atoms, 50 k-points): from 10 s (bands at 69 k-points) to 30 s (bands at 269 k-points) on 16 vCPUs (AMD EPYC), summing to 90 s.", "r²SCAN single point with band energies, 2 runs (16 atoms, 50 k-points): 9 s (bands at 2 k-points) and 16 s (bands at 8 k-points) on 4 vCPUs.", "BoltzTraP2, band interpolation and Boltzmann transport (16 atoms, 4 bands, 598 irreducible k-points): 22 s on 4 vCPUs (AMD EPYC).", "Together these used 27 vCPU-minutes."]}}